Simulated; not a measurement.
{"formula": "ZnAl2O4", "space_group": "Fd-3m", "property": "a first look at the phonon spectrum and its stability", "method": {"name": "harmonic phonons in a learned potential, starting from the crystal as relaxed in r²SCAN", "program": "the learned potential PET-MAD", "settings": {"potential": "PET-MAD"}, "run_in": "PET-MAD", "by_quantity": ["standard entropy: PET-MAD, harmonic, on a structure that the potential relaxed and DFT didn't, at 298 K", "heat capacity: PET-MAD, harmonic, at constant volume, on a structure that the potential relaxed and DFT didn't, at 298 K", "highest phonon at Γ without LO–TO splitting: PET-MAD, harmonic, on a structure that the potential relaxed and DFT didn't"], "in_general": "The potential, and not DFT, relaxes the crystal. Force constants come from moving each atom in a supercell. A potential has no electric fields or spins, so the LO–TO splitting is missing. In PET-MAD, 14 of 217 non-magnetic crystals known at room temperature have imaginary modes, and nine in ten of the stable ones' entropies lie within 8% of measured ones (CRC Handbook; Robie and Hemingway, 1995). The potential gives the forces, and no DFT is run. Our own scripts relax the crystal, and find the force constants and frequencies at the calculated wavevectors. phonopy interpolates, and the scripts sum over its modes."}, "notes": ["Harmonic phonons in the learned potential PET-MAD, which learned r²SCAN, from moving each atom in a supercell at least 11 Å across. The potential itself relaxed the crystal, to 9.41 Å³ per atom, and every value here is for that structure, which DFT didn't relax. The potential has no electric fields, so a polar insulator's LO–TO splitting is missing, and the top of its spectrum may be too low.", "Dispersion: every mode's frequency in cm⁻¹ along three lines from Γ, in the reciprocal axes of the conventional cell, up to the wave that doubles the primitive cell. A point with * is interpolated."], "structure": {"origin_choice": 2, "cell": {"a": 8.079}, "sites": [["Zn", "8a", 0.125, 0.125, 0.125], ["Al", "16d", 0.5, 0.5, 0.5], ["O", "32e", 0.2641, 0.2641, 0.2641]], "relaxed_in": "r²SCAN", "starting_structure": "a measured one from the Crystallography Open Database"}, "values": {"has_no_imaginary_phonon_by_a_learned_potential": true, "lowest_optical_phonon_at_Γ_(negative_if_imaginary)_by_a_learned_potential_in_cm⁻¹": 188, "highest_phonon_at_Γ_without_the_LO_shift_by_a_learned_potential_in_cm⁻¹": 762, "lowest_phonon_among_the_waves_that_double_the_cell_(negative_if_imaginary)_by_a_learned_potential_in_cm⁻¹": 122, "most_imaginary_phonon_(negative_or_0_if_there_is_none)_by_a_learned_potential_in_cm⁻¹": 0, "top_of_the_phonon_spectrum_by_a_learned_potential_in_cm⁻¹": 797, "mean_phonon_frequency_by_a_learned_potential_in_cm⁻¹": 441, "ratio_of_the_lowest_phonon_gap's_upper_edge_to_its_lower_(1_if_there_is_no_gap)_by_a_learned_potential": 1, "zero-point_energy_by_a_learned_potential_in_meV_per_atom": 82.0, "vibrational_entropy_at_298_K_by_a_learned_potential_in_J/(K·mol_of_atoms)": 13.3, "harmonic_heat_capacity_at_298_K_by_a_learned_potential_in_J/(K·mol_of_atoms)": 17.1}, "notes_on_the_results": {"notes": ["Stability: no mode is imaginary at the wavevectors that were calculated, and the interpolation finds none between them, though it can miss a weak instability to a uniform strain.", "At Γ the optical modes are at 188 (×3), 215 (×3), 250 (×3), 352 (×3), 389 (×2), 416 (×2), 459 (×3), 473 (×3), 494 (×3), 531 (×3), 591 (×2), 645 (×3), 647 (×3), 653, 747 and 762 cm⁻¹. The whole spectrum's top is 797 cm⁻¹.", "On the zone's boundary, where a wave doubles the cell, the lowest mode at each point is 122 cm⁻¹ at L and 152 cm⁻¹ at X. The softest has 46% of its kinetic energy on Zn, 27% on O and 26% on Al, and moves the atoms mostly across the wavevector.", "The spectrum has no gap wider than 6 cm⁻¹.", "The mean frequency is 441 cm⁻¹. By element it is 202 for Zn, 420 for Al and 512 for O. At 298 K the root-mean-square displacement along one axis is 0.066 Å for Zn, 0.059 Å for Al and 0.063 Å for O.", "The zero-point energy is 82.0 meV per atom, and the vibrational free energy, with it, is 66 meV per atom at 298 K, 1 at 600 K and −140 at 1000 K. At 298 K the entropy is 13.3 and the heat capacity at constant volume 17.1 J/(K·mol of atoms), which is 69% of 3R. These leave out anharmonicity, thermal expansion and any part of the electrons or spins.", "Along (ζ, 0, 0), ζ = 0: 0 (×3), 188 (×3), 215 (×3), 250 (×3), 352 (×3), 389 (×2), 416 (×2), 459 (×3), 473 (×3), 494 (×3), 531 (×3), 591 (×2), 645 (×3), 647 (×3), 653, 747, 762; ζ = 1/2*: 103 (×2), 152, 172 (×2), 186, 230 (×2), 244, 275, 278 (×2), 346, 379 (×2), 386, 389, 409, 449, 450 (×2), 452 (×2), 490 (×2), 490, 504, 510, 554 (×2), 572, 574, 575, 610, 616 (×2), 664 (×2), 672, 701, 746, 770; ζ = 1: 152 (×2), 160 (×2), 192 (×2), 227 (×2), 312 (×2), 333 (×2), 350 (×2), 372 (×2), 396 (×2), 427 (×2), 439 (×2), 490 (×2), 494 (×2), 523 (×2), 536 (×2), 605 (×2), 606 (×2), 624 (×2), 645 (×2), 708 (×2), 750 (×2).", "Along (ζ, ζ, 0), ζ = 0: as above; ζ = 1/2*: 102, 146, 163, 166, 179, 192, 224, 261, 262, 271, 278, 328, 337, 370, 382, 401, 402, 422, 428, 436, 438, 453, 471, 480, 490, 494, 499, 527, 546, 549, 557, 590, 602, 603, 613, 626, 627, 652, 724, 725, 745, 778; ζ = 1: 152 (×2), 160 (×2), 192 (×2), 227 (×2), 312 (×2), 333 (×2), 350 (×2), 372 (×2), 396 (×2), 427 (×2), 439 (×2), 490 (×2), 494 (×2), 523 (×2), 536 (×2), 605 (×2), 606 (×2), 624 (×2), 645 (×2), 708 (×2), 750 (×2).", "Along (ζ, ζ, ζ), ζ = 0: as above; ζ = 1/4*: 73 (×2), 154, 174 (×2), 186, 222 (×2), 245, 258, 277 (×2), 358 (×2), 368, 392 (×2), 426 (×2), 450, 452, 470 (×2), 473 (×2), 493 (×2), 530, 531 (×2), 573, 583 (×2), 606, 624 (×2), 649 (×2), 667, 718, 744, 779; ζ = 1/2: 122 (×2), 152 (×2), 178, 211, 224 (×2), 241, 320 (×2), 335, 337 (×2), 390, 390, 401 (×2), 436, 440 (×2), 471 (×2), 483 (×2), 489 (×2), 554 (×2), 555 (×2), 562, 568, 626 (×2), 628, 629 (×2), 707, 740, 755, 797."]}, "run_times": {"this_calculation": ["The learned potential PET-MAD, relaxation, and finite-displacement phonons in a supercell (112 atoms, 84 displacements): 40 s on 4 vCPUs (Intel Xeon).", "phonopy, phonon spectrum and thermal properties from given force constants (14 atoms): 2 s on 4 vCPUs (AMD EPYC).", "phonopy, phonon dispersion from given force constants (14 atoms): 2 s on 4 vCPUs (AMD EPYC).", "Together these used 2.9 vCPU-minutes."]}}